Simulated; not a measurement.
{"formula": "NaAuGeTe3", "space_group": "P2_1/m", "property": "electric field gradients and quadrupole couplings", "method": {"name": "r²SCAN+rVV10", "program": "dft", "known_error": "These runs use's own PAW data, which differ from the ground state's."}, "notes": ["The gradients are for atoms at rest. Vzz is the tensor's principal value of largest size. A coupling is the size of eQVzz/h, for the isotope's tabulated quadrupole moment Q (Stone, IAEA, INDC(NDS)-0833, 2021). A site's number counts its element's sites in the structure's order.", "Spin–orbit coupling is left out, which can move the gradients at and beside Au and Te. In our tests it moved some heavy elements' by next to nothing, and Bi's in Bi₂Se₃ by over half."], "caution": "Some of these results are doubtful; see the notes after them.", "values": {"sites": {"Na": {"Vzz_1e21_V_per_m2": -0.58, "asymmetry": 0.15, "isotope": "23Na", "quadrupole_coupling_size_MHz": 1.46, "highest_NQR_line_MHz": 0.732}, "Au": {"Vzz_1e21_V_per_m2": 26.7, "asymmetry": 0.25, "Vzz_axis": "at 87° to its shortest bond (to Te)", "isotope": "197Au", "quadrupole_coupling_size_MHz": 353, "highest_NQR_line_MHz": 178}, "Ge": {"Vzz_1e21_V_per_m2": -4.87, "asymmetry": 0.59, "isotope": "73Ge", "quadrupole_coupling_size_MHz": 23.1, "highest_NQR_line_MHz": 3.73}, "Te1": {"Vzz_1e21_V_per_m2": -19.5, "asymmetry": 0.41}, "Te2": {"Vzz_1e21_V_per_m2": -37.5, "asymmetry": 0.2}, "Te3": {"Vzz_1e21_V_per_m2": -56.0, "asymmetry": 0.07}}}, "structure": {"cell": {"a": 9.099, "b": 4.035, "c": 9.882, "beta": 103.29}, "sites": [["Na", "2e", 0.012, 0.25, 0.259], ["Au", "2e", 0.3597, 0.25, 0.1426], ["Ge", "2e", 0.3875, 0.25, 0.5138], ["Te", "2e", 0.4415, 0.25, 0.7948], ["Te", "2e", 0.8187, 0.25, 0.4908], ["Te", "2e", 0.8352, 0.25, 0.9373]], "relaxed_in": "r²SCAN+rVV10", "starting_structure": "a calculated one from the Alexandria database"}, "ground_state": {"method": "r²SCAN+rVV10", "program": "dft", "energy_above_hull_meV_per_atom": 52, "magnetic_order": "none"}, "notes_on_the_results": {"notes": ["By Löwdin's projections in the DFT code, Au's d orbitals hold 9.58 electrons, and dxy + dx²−y² − (dxz + dyz)/2 − dz² is −0.28, with z along the axis of Vzz. These counts move charge from anions to cations, so they compare only between sites with like neighbours, and to about 0.03 electron. A positive imbalance makes Vzz more positive, but uneven p orbitals, which aren't counted, often outweigh it.", "The gradient at Au is less sure than the known error says. Those of linear gold(I) were 11 to 38% too small, and those of square-planar gold(III) up to 1.9 mm/s off, most of all where the measured one is near zero.", "At Na, Ge, Te1, Te2 and Te3, a coarser mesh of k-points may change the gradient by up to a quarter, or by 0.04 × 10²¹ V/m² where it is small.", "The remaining notes are on the crystal's structure and ground state.", "The ground state's bands, in r²SCAN+rVV10, touch or overlap only slightly, and that functional can close a real gap."]}, "run_times": {"this_property": ["r²SCAN+rVV10 single point with electric field gradients (12 atoms, 528 k-points): 94 s on 16 vCPUs (Intel Xeon).", "r²SCAN+rVV10 single point with electric field gradients on a coarser k-mesh as a check (12 atoms, 252 k-points): 2.7 min on 4 vCPUs (Intel Xeon).", "r²SCAN+rVV10 single point (12 atoms, 252 k-points): 39 s on 16 vCPUs (Intel Xeon).", "Together these used 46 vCPU-minutes."]}}